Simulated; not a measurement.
{"formula": "NbO2", "space_group": "P-1", "property": "plasma frequency and Fermi velocity", "method": {"name": "r²SCAN", "program": "The DFT code and BoltzTraP2 26.3.1", "known_error": "In our tests on 28 metals, its plasma frequencies missed the measured ones by 13% in the median and were mostly too high, most of all in the magnets Fe and FeSn, at 1.7 and 2.6 times the measured."}, "notes": ["BoltzTraP2 interpolated the bands from 2602 irreducible k-points. The sums over the Fermi surface are at 300 K, without spin–orbit coupling. The plasma frequency is Drude's, unscreened. All electrons are taken to have one mean free path λ, which isn't calculated. Correlations that make electrons heavier are left out."], "structure": {"cell": {"a": 5.118, "b": 5.162, "c": 5.438, "alpha": 101.13, "beta": 105.8, "gamma": 116.79}, "sites": [["Nb", "1a", 0, 0, 0], ["Nb", "2i", 0.1539, 0.7878, 0.5154], ["O", "2i", 0.0662, 0.3911, 0.2447], ["O", "2i", 0.1941, 0.2002, 0.7603], ["O", "2i", 0.3979, 0.0674, 0.2808]], "relaxed_in": "r²SCAN", "starting_structure": "a calculated one from the Alexandria database"}, "values": {"plasma_frequency_eV": 2.45, "rms_fermi_velocity_1e5_m_per_s": 3.58, "resistivity_times_mean_free_path_1e-16_ohm_m2": 30.6, "lowest_plasma_frequency_eV": 0.96, "highest_plasma_frequency_eV": 3.4, "resistivity_times_mean_free_path_along_best_axis_1e-16_ohm_m2": 17.2, "resistivity_times_mean_free_path_along_worst_axis_1e-16_ohm_m2": 147}, "ground_state": {"method": "r²SCAN", "program": "dft", "energy_above_hull_meV_per_atom": 89, "magnetic_order": "none"}, "notes_on_the_results": {"notes": ["The plasma frequency is 3.40 eV at 29° from the normal to the ab plane, 2.34 at 6° from a and 0.96 at 39° from b, with a root mean square of 2.45.", "The resistivity times λ is 17.2 × 10⁻¹⁶ Ω m² at 29° from the normal to the ab plane, 30.1 at 7° from a and 147 at 38° from b, with a harmonic mean of 30.6.", "The remaining notes are on the crystal's structure and ground state.", "The crystal lies 89 meV per atom above another structure of this formula, one from the Materials Project in space group I4_1/a."]}, "run_times": {"this_property": ["r²SCAN single point with band energies, 5 runs (9 atoms, 448 k-points): from 10 s (bands at 325 k-points) to 21 s (bands at 2,602 k-points) on 16 vCPUs (AMD EPYC), summing to 66 s.", "BoltzTraP2, band interpolation and Boltzmann transport, 3 runs (9 atoms, 2 bands): from 3 s (325 irreducible k-points) to 33 s (2,602 irreducible k-points) on 4 vCPUs (AMD EPYC), summing to 41 s.", "Together these used 20 vCPU-minutes."]}}